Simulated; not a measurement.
{"formula": "La5YMg2", "space_group": "I4/mmm", "property": "orbital make-up of the electronic states", "method": {"name": "r²SCAN, with Löwdin's projections of the states", "program": "our DFT code", "known_error": "In our tests on 61 crystals, our DFT code and VASP agreed within 0.05 eV on a centre and 1 point on a share nine times in ten, but another choice of orbitals often changes a share by 10 to 60% of itself, and typically moves a centre by 0.1 eV, or by 0.3 for an early metal's d and 0.7 for a metal's p."}, "notes": ["Our DFT code projects the states on free atoms' orbitals, made orthogonal by Löwdin's method, and our own script averages over energy, so counts and shares are approximate.", "A shell's centre is the mean energy of the middle 80% of its filled states, over all its element's atoms, and its marks are the means around their 10% and 90% points. Its count includes its share of the bonds, so a formally empty shell has one too.", "Energies are from the Fermi level, and states are counted down to −12 eV, or −17 for La 5d and Y 4d. A shell may have gaps between its marks, so its centre is a mean and needn't be a level. Weight in a distant band can pull a mark far out, and the centre too.", "Densities of states are of both spins, and are converged to about 5%, except beside narrow peaks and in dips. Those at the Fermi level are averaged over about 0.1 eV, so beside a steep edge they take in its tail.", "The rest of the states lies in shells that aren't named, such as most elements' outer s, or in no orbital, as between the atoms. Most metals' empty p shells aren't projected on, so their neighbours' counts and shares take in part of that weight.", "The d shells of La and Y are wide enough to take in part of the neighbours' states, so their weight in the filled states and at the Fermi level can be too high.", "The f shell of La is empty in the free atom, so its count is mixed in from other states, and its weight in the filled states and at the Fermi level depends much on the projection."], "values": {"filled_shells": {"La 5d": {"electrons_per_atom": 2.5, "centre_eV": -1.0, "lower_mark_eV": -2.3, "upper_mark_eV": -0.2}, "La 4f": {"electrons_per_atom": 0.1, "centre_eV": -0.6, "lower_mark_eV": -1.6, "upper_mark_eV": -0.1}, "Y 4d": {"electrons_per_atom": 1.9, "centre_eV": -0.91, "lower_mark_eV": -1.9, "upper_mark_eV": -0.2}}, "states_at_the_fermi_level_per_eV_per_atom": 1.22, "mean_states_per_eV_per_atom_in_ranges_from_the_fermi_level": {"−1.5 to 0 eV": 1.2, "−0.3 to 0 eV": 1.24, "0 to 0.3 eV": 1.37, "0 to 1.5 eV": 1.52}, "shares_at_the_fermi_level_percent": {"La 5d": 71, "Y 4d": 8, "La 4f": 7, "the rest": 13}, "states_at_the_fermi_level_per_eV_per_atom_of_its_element": {"La 5d": 1.4, "La 4f": 0.13, "Y 4d": 0.83}}, "structure": {"cell": {"a": 8.264, "c": 7.93}, "sites": [["La", "2a", 0, 0, 0], ["La", "8f", 0.25, 0.25, 0.25], ["Y", "2b", 0, 0, 0.5], ["Mg", "4c", 0, 0.5, 0]], "relaxed_in": "r²SCAN", "starting_structure": "a calculated one from the Alexandria database"}, "ground_state": {"method": "r²SCAN", "program": "our DFT code", "energy_above_hull_meV_per_atom": 86, "magnetic_order": "none"}, "notes_on_the_results": {"notes": ["Within 1.5 eV of the Fermi level the density of states, per eV and atom and averaged over about 0.1 eV, is highest (1.90) at the upper end of that range. Within 1.5 eV of the Fermi level it is lowest (0.89) at −0.70 eV."]}, "run_times": {"this_property": ["Our DFT code, r²SCAN single point with density of states (8 atoms, 6×6×6 k-mesh, 12×12×12 k-mesh for the density of states): 20 s on 16 vCPUs (AMD EPYC)."]}}